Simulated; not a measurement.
{"formula": "ZnIn3AsSe4", "space_group": "P1", "property": "spin–orbit splittings at the band edges", "method": {"name": "r²SCAN with spin–orbit coupling", "program": "dft", "known_error": "In our tests on 11 semiconductors with no atom heavier than tellurium, r²SCAN's split-off energies were typically 5% under the measured ones (in Carrier and Wei, arXiv:cond-mat/0403409), while its gaps are usually too narrow, and its spin splittings have had only one test against measurement (Sakano et al., arXiv:1205.3005)."}, "notes": ["The bands, and so the gap, were made self-consistent with spin–orbit coupling, with no atom moved.", "Coordinates of k are in the reciprocal axes of the conventional cell.", "The remaining notes are on the crystal's structure and ground state.", "The gap in r²SCAN+rVV10 is typically 20 to 30% too narrow, by our tests."], "values": {"r²SCAN_gap_without_the_coupling_eV": 1.28, "r²SCAN_gap_with_the_coupling_eV": 1.18, "valence_top_at": "near k = (0.01, 0.01, 0)", "conduction_bottom_at": "Γ", "valence_split_off_energy_eV": 0.36, "valence_spin_splitting_meV": 6, "valence_spin_splitting_coefficient_α_eV_Å": 0.29, "conduction_spin_splitting_meV": 0, "conduction_spin_splitting_coefficient_α_eV_Å": 0.07}, "structure": {"cell": {"a": 5.804, "b": 7.1, "c": 7.135, "alpha": 80.23, "beta": 66.01, "gamma": 66.07}, "sites": [["Zn", "1a", 0, 0, 0], ["In", "1a", 0.4169, 0.3847, 0.8057], ["In", "1a", 0.6292, 0.5931, 0.1942], ["In", "1a", 0.823, 0.7948, 0.5971], ["As", "1a", 0.4395, 0.711, 0.9032], ["Se", "1a", 0.0752, 0.2676, 0.1227], ["Se", "1a", 0.2693, 0.462, 0.488], ["Se", "1a", 0.6455, 0.9208, 0.2978], ["Se", "1a", 0.9034, 0.0997, 0.6841]], "relaxed_in": "r²SCAN+rVV10", "starting_structure": "a calculated one from the Materials Project"}, "ground_state": {"method": "r²SCAN+rVV10", "program": "dft", "energy_above_hull_meV_per_atom": 6, "magnetic_order": "none"}, "notes_on_the_results": {"notes": ["Without the coupling, the valence edge at Γ has three levels within 79 meV. With it, the second pair of levels there lies 42 meV lower than the first, and the third 382 meV lower. That fits one threefold level which the crystal field has split, with a split-off energy of 357 meV, though the levels' orbitals weren't examined.", "Without the coupling, the conduction edge isn't a threefold level that lies clear of the other bands, so it gets no split-off energy.", "Spins at the valence edge: the band's two branches lie 6.2 meV apart. The edge lies 0.014 Å⁻¹ from Γ, where time reversal makes them meet, and 2.0 meV higher than the band there. Near Γ they part by 2αk, with a linear coefficient α of 0.29 eV Å roughly along [3 2 −3], 0.14 roughly along [0 2 3], and next to nothing at right angles to both. The spins keep mostly to one axis, roughly along [2 3 3]. Their component along it makes up 90% of their squared length, with each direction of k weighted by its splitting squared. But the spin–orbit field that splits the branches keeps less to one axis than the spins do, since they follow it more fully along some axes than along others. The field's share, which is the largest α² over the sum of α² along α's three principal axes, is 80%, and counts as the overall share. Rashba's pattern makes up 77% of the spins' squared length, with the same weights.", "Spins at the conduction edge: the band's two branches lie within 1 meV of each other. Near Γ they part by 2αk, with a linear coefficient α of 0.07 eV Å roughly across [3 −2 3] and under 0.05 along it. The spins mix Rashba's pattern with a radial one. Their component along any one axis makes up at most 51% of their squared length, with each direction of k weighted by its splitting squared. Rashba's pattern makes up 41% of the spins' squared length, with the same weights."]}, "run_times": {"this_property": ["r²SCAN single point (9 atoms, 48 k-points): 21 s on 4 vCPUs (AMD EPYC).", "r²SCAN single point (9 atoms, 210 k-points): 20 s on 16 vCPUs (AMD EPYC).", "r²SCAN single point with band energies (9 atoms, 48 k-points, bands at 160 k-points): 19 s on 16 vCPUs (AMD EPYC).", "r²SCAN single point with band energies (9 atoms, 48 k-points, bands at 7 k-points): 21 s on 4 vCPUs (AMD EPYC).", "r²SCAN+SOC single point with band energies (9 atoms, 48 k-points, with a search for the band edges over many further k-points): 54 s on 16 vCPUs (AMD EPYC).", "Together these used 28 vCPU-minutes."]}}